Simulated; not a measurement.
{"material": "Ag(111) on TaC(110) (rock salt structure)", "family": "metal films on conducting carbides and nitrides", "design": {"metal": "Ag(111)", "substrate": "TaC(110)"}, "interface": "Ag(111) on TaC(110) (rock salt structure)", "metal_structure": "fcc", "model": "A clean film on a clean face, at 0 K. It is strained to a common cell with at least six of its atoms to a layer, and never to a smaller one or a multiple of that, even where the two lattices match, so it usually meets the face at many different sites. The work of adhesion is the work to part them, or twice the metal's surface energy if that is less. The contact angle follows from it by the Young–Dupré equation.", "method": "r²SCAN+rVV10 with PAW at 450 eV, in the DFT code. The learned potential PET-MAD searched for the face's reconstruction and the film's placing, and DFT relaxed the lowest that it found, with the ceramic's lower half held and the film's outer layers rigid. There is no dipole correction. Each material's crystal and surface energy, and an insulator's band edges, were calculated once beforehand, and aren't among this design's timed runs.", "check_against_measurements": {"summary": "The work of adhesion was compared with published wetting, mostly read at second hand (Samsonov 1980, Xiao 1996, Nicholas 1998, Frage 2002, and others). Nearly all is of liquid drops, whose works were divided by 0.78, the median ratio of the liquids' measured tensions to the calculated surface energies. Only six pairs on these crystals were scored, too few for a verdict. Changes between Ag, Cu, Co and Ni on TiN were 0.89 J/m² off, against 1.68 for predicting none. The one change of substrate was 2.7 J/m² off, against a single doubtful angle for Co on ZrN, so the least change is supported only for a change of metal. On TiN and TiC, Ag, Cu, Co and Sn came out 0.5 to 1.2 J/m² too high. Pairs that reacted in the laboratory or were disputed were left out, though some are allowed here, such as Co on TiC. The angle was not scored, and the height is unchecked. Those six are all on the rock salt structure. Two that were found later, Cu on Mo₂C and Ag on Ti₂SnC, were missed by 0.1 and 0.2 J/m². The second was calculated to wet fully, so its value is just twice silver's surface energy. The other structures are unchecked, as are films of Sb, Bi and compounds.", "properties": {"work of adhesion": {"bar": "missed, with an error in a change of 1.30 J/m² where at most 0.45 was allowed, on 4 independent changes where 8 were needed", "least_change_taken_as_resolved": "1.5 J/m²"}}}, "work_of_adhesion_J_per_m2": 2.48, "work_to_part_J_per_m2": 2.7, "work_to_part_before_sides_relax_J_per_m2": 2.8, "work_to_part_by_PET_MAD_J_per_m2": 2.29, "given_back_as_sides_relax_J_per_m2": {"film": 0.04, "ceramic": 0.06}, "contact_angle_degrees": 0, "metal_surface_energy_J_per_m2": 1.24, "ceramic_surface_energy_mean_of_both_faces_J_per_m2": 3.75, "first_layer_above_highest_ceramic_atom_angstrom": 2.25, "first_layer_to_nearest_ceramic_atom": {"Ag–C": {"least_angstrom": 2.22, "mean_angstrom": 2.77, "film_atoms": 10, "film_atoms_near_the_least": 5, "near_means_within_angstrom": 0.35}, "Ag–Ta": {"least_angstrom": 2.82, "mean_angstrom": 2.94, "film_atoms": 10, "film_atoms_near_the_least": 9, "near_means_within_angstrom": 0.35}}, "in_the_top_angstrom_of_a_cell_of_the_bare_face": "1 C and 1 Ta", "area_angstrom2": 70.1, "film_principal_strains": [0.0344, -0.0571], "angle_as_laid_between_film_shortest_in_plane_bond_and_face_shortest_repeat_degrees": 8.9, "k_mesh": [5, 2, 1], "structure_relaxed_by_PET_MAD": {"cell_angstrom": [[3.15, 4.454, 0.0], [-9.449, 8.909, 0.0], [0.0, 0.0, 28.328]], "elements": ["C", "C", "C", "C", "C", "Ta", "Ta", "Ta", "Ta", "Ta", "C", "C", "C", "C", "C", "Ta", "Ta", "Ta", "Ta", "Ta", "C", "C", "C", "C", "C", "Ta", "Ta", "Ta", "Ta", "Ta", "C", "C", "C", "C", "C", "Ta", "Ta", "Ta", "Ta", "Ta", "C", "C", "C", "C", "C", "Ta", "Ta", "Ta", "Ta", "Ta", "C", "C", "C", "C", "C", "Ta", "Ta", "Ta", "Ta", "Ta", "Ag", "Ag", "Ag", "Ag", "Ag", "Ag", "Ag", "Ag", "Ag", "Ag", "Ag", "Ag", "Ag", "Ag", "Ag", "Ag", "Ag", "Ag", "Ag", "Ag", "Ag", "Ag", "Ag", "Ag", "Ag", "Ag", "Ag", "Ag", "Ag", "Ag", "Ag", "Ag", "Ag", "Ag", "Ag", "Ag", "Ag", "Ag", "Ag", "Ag"], "positions_angstrom": [[-6.299, 11.137, 5.5], [-3.149, 6.683, 5.5], [-6.299, 6.683, 5.5], [0.0, 2.229, 5.5], [0.0, 6.683, 5.5], [-6.299, 8.911, 5.688], [-3.149, 4.456, 5.688], [-3.149, 8.911, 5.688], [0.0, 0.002, 5.688], [0.0, 4.456, 5.688], [-4.724, 8.91, 7.068], [-1.574, 4.456, 7.068], [-4.724, 4.456, 7.068], [-7.874, 8.91, 7.068], [1.575, 4.456, 7.068], [-4.724, 11.138, 6.974], [-1.574, 6.683, 6.974], [-4.724, 6.683, 6.974], [1.575, 2.229, 6.974], [-1.574, 2.229, 6.974], [-6.299, 11.136, 8.652], [-3.15, 6.681, 8.652], [-6.299, 6.681, 8.652], [-0.0, 2.227, 8.652], [0.0, 6.681, 8.652], [-6.299, 8.908, 8.652], [-3.15, 4.454, 8.652], [-3.15, 8.908, 8.652], [0.0, 0.0, 8.652], [-0.0, 4.454, 8.652], [-4.728, 8.912, 10.215], [-1.573, 4.452, 10.217], [-4.725, 4.455, 10.209], [-7.878, 8.911, 10.227], [1.577, 4.453, 10.229], [-4.727, 11.142, 10.226], [-1.573, 6.678, 10.222], [-4.724, 6.685, 10.221], [1.574, 2.228, 10.225], [-1.573, 2.221, 10.228], [-6.289, 11.141, 11.839], [-3.151, 6.679, 11.824], [-6.283, 6.688, 11.826], [-0.012, 2.22, 11.841], [-0.018, 6.672, 11.829], [-6.285, 8.916, 11.877], [-3.161, 4.449, 11.859], [-3.144, 8.909, 11.857], [-0.002, 0.0, 11.905], [-0.018, 4.445, 11.882], [-4.706, 8.918, 13.37], [-1.598, 4.437, 13.374], [-4.728, 4.45, 13.358], [-7.866, 8.915, 13.418], [1.563, 4.443, 13.424], [-4.695, 11.142, 13.245], [-1.594, 6.683, 13.261], [-4.712, 6.683, 13.26], [1.575, 2.226, 13.231], [-1.606, 2.224, 13.25], [2.945, 10.847, 15.779], [1.334, 8.634, 15.568], [-1.588, 8.907, 15.564], [-0.013, 11.133, 15.777], [-2.962, 11.405, 15.778], [-5.822, 11.832, 15.743], [-1.366, 13.634, 15.566], [-4.175, 14.005, 15.569], [2.65, 5.944, 15.752], [4.138, 8.234, 15.567], [4.113, 9.683, 18.09], [2.46, 7.523, 18.053], [-0.344, 7.986, 18.068], [1.285, 10.163, 18.086], [-1.586, 10.578, 18.101], [-4.482, 10.966, 18.109], [-0.033, 12.836, 18.047], [-2.889, 13.207, 18.046], [-5.718, 13.593, 18.08], [-4.224, 15.853, 18.032], [2.158, 4.192, 20.475], [3.733, 6.419, 20.475], [0.898, 6.864, 20.475], [2.473, 9.092, 20.475], [-0.362, 9.537, 20.475], [-3.196, 9.982, 20.475], [1.213, 11.764, 20.475], [-1.621, 12.21, 20.475], [-4.456, 12.655, 20.475], [-2.881, 14.882, 20.475], [2.578, 10.725, 22.828], [1.003, 8.498, 22.828], [-1.831, 8.943, 22.828], [-0.257, 11.17, 22.828], [-3.091, 11.616, 22.828], [-5.926, 12.061, 22.828], [-1.516, 13.843, 22.828], [-4.351, 14.288, 22.828], [2.263, 5.825, 22.828], [3.838, 8.052, 22.828]]}, "structure_relaxed_by_DFT": {"cell_angstrom": [[3.15, 4.454, 0.0], [-9.449, 8.909, 0.0], [0.0, 0.0, 28.328]], "elements": ["C", "C", "C", "C", "C", "Ta", "Ta", "Ta", "Ta", "Ta", "C", "C", "C", "C", "C", "Ta", "Ta", "Ta", "Ta", "Ta", "C", "C", "C", "C", "C", "Ta", "Ta", "Ta", "Ta", "Ta", "C", "C", "C", "C", "C", "Ta", "Ta", "Ta", "Ta", "Ta", "C", "C", "C", "C", "C", "Ta", "Ta", "Ta", "Ta", "Ta", "C", "C", "C", "C", "C", "Ta", "Ta", "Ta", "Ta", "Ta", "Ag", "Ag", "Ag", "Ag", "Ag", "Ag", "Ag", "Ag", "Ag", "Ag", "Ag", "Ag", "Ag", "Ag", "Ag", "Ag", "Ag", "Ag", "Ag", "Ag", "Ag", "Ag", "Ag", "Ag", "Ag", "Ag", "Ag", "Ag", "Ag", "Ag", "Ag", "Ag", "Ag", "Ag", "Ag", "Ag", "Ag", "Ag", "Ag", "Ag"], "positions_angstrom": [[-6.299, 11.137, 5.5], [-3.149, 6.683, 5.5], [-6.299, 6.683, 5.5], [0.0, 2.229, 5.5], [0.0, 6.683, 5.5], [-6.299, 8.911, 5.688], [-3.149, 4.456, 5.688], [-3.149, 8.911, 5.688], [0.0, 0.002, 5.688], [0.0, 4.456, 5.688], [-4.724, 8.91, 7.068], [-1.574, 4.456, 7.068], [-4.724, 4.456, 7.068], [-7.874, 8.91, 7.068], [1.575, 4.456, 7.068], [-4.724, 11.138, 6.974], [-1.574, 6.683, 6.974], [-4.724, 6.683, 6.974], [1.575, 2.229, 6.974], [-1.574, 2.229, 6.974], [-6.299, 11.136, 8.652], [-3.15, 6.681, 8.652], [-6.299, 6.681, 8.652], [0.0, 2.227, 8.652], [0.0, 6.681, 8.652], [-6.299, 8.908, 8.652], [-3.15, 4.454, 8.652], [-3.15, 8.908, 8.652], [0.0, 0.0, 8.652], [0.0, 4.454, 8.652], [-4.727, 8.911, 10.23], [-1.572, 4.453, 10.231], [-4.724, 4.455, 10.226], [-7.877, 8.91, 10.238], [1.577, 4.453, 10.238], [-4.729, 11.139, 10.262], [-1.571, 6.682, 10.262], [-4.727, 6.684, 10.262], [1.575, 2.227, 10.264], [-1.569, 2.225, 10.264], [-6.293, 11.137, 11.828], [-3.149, 6.68, 11.818], [-6.29, 6.684, 11.819], [-0.008, 2.222, 11.83], [-0.009, 6.676, 11.822], [-6.29, 8.907, 11.87], [-3.158, 4.452, 11.855], [-3.142, 8.906, 11.854], [-0.001, -0.002, 11.889], [-0.011, 4.452, 11.872], [-4.715, 8.912, 13.372], [-1.585, 4.447, 13.373], [-4.725, 4.452, 13.36], [-7.87, 8.913, 13.419], [1.568, 4.444, 13.42], [-4.7, 11.125, 13.248], [-1.586, 6.681, 13.265], [-4.713, 6.68, 13.263], [1.574, 2.225, 13.243], [-1.6, 2.232, 13.254], [2.946, 10.826, 15.767], [1.327, 8.618, 15.587], [-1.586, 8.906, 15.58], [-0.005, 11.128, 15.763], [-2.951, 11.428, 15.76], [-5.79, 11.875, 15.741], [-1.348, 13.651, 15.586], [-4.152, 14.056, 15.602], [2.637, 5.924, 15.753], [4.137, 8.205, 15.608], [4.106, 9.685, 18.076], [2.461, 7.516, 18.035], [-0.354, 7.976, 18.045], [1.282, 10.151, 18.064], [-1.592, 10.558, 18.067], [-4.481, 10.955, 18.076], [-0.05, 12.821, 18.037], [-2.901, 13.199, 18.04], [-5.723, 13.601, 18.065], [-4.211, 15.854, 18.015], [2.152, 4.195, 20.424], [3.727, 6.422, 20.424], [0.892, 6.867, 20.424], [2.467, 9.094, 20.424], [-0.368, 9.54, 20.424], [-3.202, 9.985, 20.424], [1.207, 11.767, 20.424], [-1.628, 12.212, 20.424], [-4.462, 12.658, 20.424], [-2.888, 14.885, 20.424], [2.572, 10.728, 22.777], [0.997, 8.5, 22.777], [-1.838, 8.946, 22.777], [-0.263, 11.173, 22.777], [-3.098, 11.618, 22.777], [-5.932, 12.064, 22.777], [-1.523, 13.845, 22.777], [-4.357, 14.291, 22.777], [2.257, 5.828, 22.777], [3.832, 8.055, 22.777]]}, "work_of_adhesion_is_capped": "The calculated work to part is larger than the metal's own work of cohesion, so the work of adhesion is the latter. The work to part is the interface's, and a margin of under about 0.1 J/m² doesn't settle which would break first.", "run_times": ["search of a film's placings with PET-MAD (100 atoms): 61 s on 16 vCPUs (AMD EPYC).", "r²SCAN+rVV10 relaxation of a slab, 5 runs (40 to 100 atoms): 50 to 357 s each on 16 vCPUs (AMD EPYC, Intel Xeon)."]}